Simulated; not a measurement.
{"formula": "ScHfZn2", "space_group": "P4/mmm", "property": "magnetic moments under pressure", "method": {"name": "r²SCAN, from cells of slightly less and more volume with the shape and atoms relaxed, at 0 K", "program": "dft", "known_error": "In our tests of r²SCAN on three strongly magnetic metals, the net moment's fall with pressure was within 12% of the measured one in two of them, but three times too small in YFe₂, and in 29 crystals whose d ln m/d ln V was 1 or more, another meta-GGA found no magnetic order in half, and typically differed by a factor of two in the rest."}, "notes": ["The values leave out spin–orbit coupling."], "caution": "The crystal's structure or ground state is in some doubt; see the notes after the results.", "values": {"log_moment_slope_with_log_volume": 11.1, "hydrostatic_bulk_modulus_GPa": 101}, "structure": {"cell": {"a": 3.275, "c": 6.717}, "sites": [["Sc", "1a", 0, 0, 0], ["Hf", "1b", 0, 0, 0.5], ["Zn", "2h", 0.5, 0.5, 0.2498]], "relaxed_in": "r²SCAN", "starting_structure": "a calculated one from the Alexandria database"}, "ground_state": {"method": "r²SCAN", "program": "dft", "energy_above_hull_meV_per_atom": 19, "magnetic_order": "ferromagnetic", "kind_of_order_is_decided_in_this_method": false}, "notes_on_the_results": {"notes": ["With 2% less and more volume (steps of 0.02 in ln V), and the shape and atoms relaxed, in the same magnetic order, the pressure changes by +2.09 and −1.93 GPa, which is a bulk modulus of 101 GPa. Each 1% of volume changes a by 0.35% and c by 0.29%.", "The integral of the spin density's size, which is 0.08 μB per atom, changes by −27.02% when squeezed and by +17.38% when stretched, so d ln m/d ln V is 11.10. The net moment changes by −0.080 and +0.050 μB per formula unit.", "The remaining notes are on the crystal's structure and ground state.", "The magnetic order is undecided, since the lowest states are too close to rank with confidence. DFT often gives a metal weak moments that the real one lacks, so this one's may not be real."]}, "run_times": {"this_property": ["r²SCAN relaxation in a fixed cell, 5 runs (4 atoms, 2,744 k-points, spin-polarised): from 13 s to 19 s (both of those: 1 step) on 16 vCPUs, summing to 87 s."]}}